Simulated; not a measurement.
{"formula": "Lu3Ru2Ge3", "space_group": "Cmcm", "property": "Bader charges", "method": {"name": "r²SCAN, with Bader's analysis of the density", "program": "our DFT code", "known_error": "In our tests on over 100 crystals, our DFT code's and VASP's mean charges of an element differed by 0.01 e in the median, and by about 0.3 e at most, in perchlorates, where our DFT code's match a calculation with all the electrons."}, "notes": ["Sites are numbered by element in the order of the structure's list, and are given only where an element's atoms differ by 0.05 e or more.", "A Bader charge is not an oxidation state: in a salt it's usually smaller, and in an alloy it also counts how the atoms share the space.", "Our own script averages the atoms' charges, and gives any maximum of the density on a bond between two like atoms of a non-metal or metalloid to those atoms.", "Electrons between the atoms, as in an electride, count as an atom's unless the density has a maximum there."], "structure": {"cell": {"a": 4.2, "b": 10.581, "c": 13.638}, "sites": [["Lu", "4c", 0, 0.1482, 0.25], ["Lu", "8f", 0, 0.4223, 0.113], ["Ru", "8f", 0, 0.2873, 0.583], ["Ge", "4c", 0, 0.8398, 0.25], ["Ge", "8f", 0, 0.1143, 0.0408]], "relaxed_in": "r²SCAN", "starting_structure": "a calculated one from the Materials Project"}, "values": {"mean_charges_e": {"Lu": 1.6, "Ru": -1.07, "Ge": -0.88}, "charges_of_unlike_sites_e": {"Ge1": -1.53, "Ge2": -0.56}, "mean_basin_volumes_Å3": {"Lu": 15.3, "Ru": 21.5, "Ge": 20.9}}, "ground_state": {"method": "r²SCAN", "program": "our DFT code", "energy_above_hull_meV_per_atom": 0, "magnetic_order": "none"}, "run_times": {"this_property": ["Our DFT code, r²SCAN single point with Bader charges (16 atoms, 288 k-points): 32 s on 16 vCPUs (AMD EPYC)."]}}